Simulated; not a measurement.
{"material": "amorphous SiO₂/largely crystalline HfO₂ with an oxide layer of 75% B and 25% Hg", "family": "dipole layers between amorphous silica and largely crystalline hafnia", "design": {"dopant": "Hg", "codopant": "B", "share": 75}, "added_cations_1e14_per_cm2": {"B": 5.44, "Hg": 1.81}, "method": "Learned potentials made this structure. NEP89 quenched the two films, and PET-MAD relaxed them, and then, with every mass set to 25 u, melted the middle of the stack at 5000 K, held it at 3200 K for 4.5 ps, cooled it to 1400 K in 9 ps and then to 100 K, and relaxed it. r²SCAN at 500 eV (PAW, Γ point, dipole correction) then relaxed it for up to 12 steps, towards 0.12 eV/Å. Atoms tagged 0 stayed where the potentials put them, and those tagged 2 moved as one body. The undoped stacks' and crystalline oxides' values were calculated beforehand in the DFT code, with the same PAW files. A threshold shift is the vacuum step of a blank, which is the same stack with a layer of HfO₂, less this stack's.", "check_against_measurements": "This method missed its check: for six elements, differences between mean shifts were 0.32 V off, where 0.25 was allowed and predicting no change gives 0.44. That supports a large change's direction, and not its size. The other quantities are unchecked. No measured shift was compared for B. No measured shift was compared for Hg.", "limits": "There is no silicon channel, gate metal or fixed charge, and the layer was put at the interface by hand. The potentials have no explicit long-range electrostatics. PET-MAD's energies favour large dipoles more than r²SCAN's do, so it probably exaggerates differences between layers. The slab's free faces can set its gap. The melt's height is fixed by an assumed volume for each oxide, which the added thickness mostly repeats.", "note": "This is one small glass. Its step scatters from glass to glass by 0.6 to 1.2 V, depending on the layer, so only the mean of many is a prediction. A state's shares are as the DFT code divides it among the atoms, and another division would give other shares.", "zero_of_the_shifts": "The blank only adds HfO₂ to HfO₂, which should shift nothing, yet its vacuum step lies 0.26 ± 0.05 V from that of the stack with no layer, for an unknown cause. So the zero of these shifts is unsure by about that much, and those from the blank were mostly more negative than the measured ones.", "threshold_shift_of_all_cells_V": {"mean": -0.563, "standard_error": 0.1, "cells": 96, "mean_from_the_stack_with_no_layer": -0.303}, "left_out_of_the_mean_because": "the gap was under 0.2 eV", "r2SCAN": {"vacuum_step_hafnia_less_silica_eV": -0.156, "slab_gap_eV": 0.019, "highest_filled_state_shares": {"Si": 0.0, "O": 0.94, "Hf": 0.04, "B": 0.0, "Hg": 0.01}, "lowest_empty_state_shares": {"Si": 0.02, "O": 0.45, "Hf": 0.01, "B": 0.01, "Hg": 0.51}, "threshold_shift_V": -1.445, "largest_force_left_eV_per_angstrom": 0.098, "dopants": {"B": {"effective_coordination_number": 3.27, "oxygen_bond_angstrom": 1.4, "share_of_its_oxygens_on_Si": 0.33, "share_of_its_oxygens_on_Hf": 0.67}, "Hg": {"effective_coordination_number": 2.32, "oxygen_bond_angstrom": 2.258, "share_of_its_oxygens_on_Si": 0.75, "share_of_its_oxygens_on_Hf": 0.5}}, "Si_O_Si_bridges": 43, "oxygens_on_one_Si": 10, "O_O_bonds": 0}, "structure_from_the_learned_potentials": {"cell_angstrom": [10.5, 10.5, 29.0], "elements": "Si Si Si Si O Si O O O O O O O O Si O Si O O O O Si Si O Si O Si Si O Si O Si O O Si O O Si Si O Si O O O Si O Si O O O O O O O O Si O O O Si O O O O O O Si O O O Si O O O O Hf Hf Hf O O Hf O Hf O Hf O O Hf O O Hf Hf O O Hf Hf O O Hf Hf O O O O Hf O O Hf O Hf O O Hf O O O O O O O Hf O O O O Hf Hf O O O O O Hf Hf O O O O O O O O Hf Hf B O O O O O O Hg O O B O B B Hg B B O O", "tags": "1011010101001010100110011001000000101001000111001101111100101101010111101222222221111221111221211111112211122121212122121112112122111222121222221111111111111111111", "positions_angstrom": [[5.244, 10.163, 11.769], [0.029, 0.477, 6.362], [5.111, 5.242, 14.379], [1.471, 2.83, 9.507], [0.359, 4.674, 5.722], [9.647, 2.65, 11.137], [9.82, 3.483, 7.745], [6.738, 5.144, 14.834], [0.684, 6.24, 7.932], [6.534, 0.473, 11.262], [0.181, 1.954, 5.71], [3.672, 9.9, 8.014], [0.295, 6.901, 10.376], [10.15, 7.222, 5.733], [4.349, 3.914, 9.714], [7.643, 7.976, 5.811], [10.469, 5.764, 9.278], [6.54, 6.491, 7.609], [8.519, 3.264, 5.442], [4.179, 10.074, 10.546], [8.886, 1.456, 11.892], [5.299, 6.483, 8.621], [2.772, 0.63, 7.412], [4.6, 3.823, 13.832], [8.105, 0.116, 11.42], [7.267, 3.893, 7.664], [9.726, 9.904, 8.883], [3.646, 3.387, 12.567], [4.418, 3.445, 8.113], [9.18, 8.419, 6.238], [9.658, 9.838, 5.562], [4.358, 3.107, 6.543], [4.987, 6.878, 5.531], [2.139, 1.494, 8.64], [0.857, 4.31, 13.207], [1.559, 10.446, 6.57], [5.677, 8.626, 12.166], [0.732, 6.16, 6.302], [6.57, 6.749, 6.021], [5.174, 7.988, 9.221], [3.713, 6.039, 6.193], [9.44, 8.628, 7.857], [3.912, 6.239, 7.797], [4.673, 3.398, 11.244], [3.907, 9.009, 9.367], [5.122, 6.253, 13.101], [8.556, 4.02, 8.619], [9.779, 0.637, 7.806], [4.649, 0.29, 13.092], [4.313, 5.903, 15.585], [2.232, 6.563, 5.8], [0.457, 1.971, 10.421], [5.253, 5.291, 9.715], [8.308, 9.467, 12.513], [8.548, 3.201, 10.018], [1.221, 8.251, 10.525], [7.074, 5.351, 5.371], [8.817, 5.601, 8.942], [10.179, 3.741, 12.195], [9.993, 3.36, 6.133], [0.547, 4.286, 9.618], [2.986, 1.97, 12.837], [3.708, 4.437, 5.845], [0.528, 9.494, 9.731], [3.584, 1.677, 6.454], [2.344, 4.421, 12.508], [7.146, 3.866, 6.039], [2.765, 3.694, 9.852], [2.644, 8.073, 9.757], [8.545, 10.186, 9.914], [4.963, 7.848, 13.4], [5.812, 2.971, 5.809], [5.748, 9.216, 17.421], [0.693, 6.647, 23.576], [7.697, 6.646, 23.569], [4.196, 0.028, 22.099], [5.946, 2.692, 23.199], [7.696, 0.03, 22.1], [5.946, 4.163, 21.806], [9.448, 6.691, 21.614], [9.445, 2.692, 23.206], [9.564, 8.733, 18.921], [7.544, 9.443, 18.395], [8.918, 0.556, 17.647], [4.676, 7.491, 16.798], [5.947, 6.69, 21.613], [9.446, 4.163, 21.815], [7.933, 9.249, 14.45], [9.031, 5.062, 14.888], [4.232, 5.254, 20.081], [8.042, 6.599, 16.25], [7.696, 5.277, 22.096], [7.692, 3.84, 23.626], [0.704, 5.935, 19.785], [0.696, 5.279, 22.102], [4.861, 0.287, 16.355], [7.322, 7.733, 19.393], [6.372, 6.335, 17.318], [7.989, 1.354, 15.997], [2.634, 1.318, 19.437], [8.977, 7.305, 14.374], [3.385, 8.19, 13.415], [2.442, 1.443, 21.617], [2.445, 9.416, 21.815], [0.156, 10.278, 18.138], [1.016, 0.084, 19.92], [4.418, 7.246, 18.78], [0.694, 0.03, 22.102], [5.948, 1.44, 21.616], [6.078, 6.05, 19.355], [2.442, 6.694, 21.618], [3.602, 1.103, 15.016], [4.196, 5.278, 22.098], [1.369, 1.44, 17.796], [4.198, 6.644, 23.572], [9.267, 6.092, 17.604], [9.445, 9.414, 21.81], [4.197, 3.837, 23.625], [4.224, 0.23, 20.018], [5.947, 9.412, 21.81], [5.639, 1.666, 19.301], [7.178, 0.294, 19.805], [7.862, 5.34, 19.989], [0.695, 1.397, 23.577], [0.842, 3.502, 14.569], [9.314, 6.773, 19.472], [2.446, 2.692, 23.202], [6.599, 0.224, 15.107], [7.694, 9.088, 23.627], [0.693, 9.09, 23.627], [1.086, 9.183, 16.801], [6.456, 1.364, 17.388], [2.601, 6.182, 19.082], [2.444, 7.942, 23.203], [4.196, 9.087, 23.626], [0.696, 3.84, 23.629], [2.297, 10.311, 13.406], [7.696, 1.397, 23.576], [3.436, 9.124, 16.341], [4.195, 1.395, 23.571], [2.446, 4.164, 21.813], [9.445, 1.443, 21.62], [5.946, 7.94, 23.199], [9.445, 7.941, 23.2], [7.852, 4.315, 14.787], [7.847, 3.014, 14.938], [2.428, 7.256, 17.286], [5.588, 3.862, 18.761], [5.829, 8.13, 14.778], [8.111, 8.546, 16.462], [3.11, 4.472, 18.269], [1.782, 2.231, 15.857], [4.046, 1.282, 17.87], [3.876, 2.847, 19.908], [2.385, 9.052, 12.978], [9.154, 0.152, 14.97], [3.378, 0.788, 13.582], [2.257, 8.548, 16.798], [7.696, 6.137, 11.631], [4.195, 4.015, 19.148], [9.618, 6.127, 14.106], [1.451, 8.548, 12.08], [0.266, 5.862, 13.466]]}, "structure_after_r2SCAN": {"cell_angstrom": [10.5, 10.5, 29.0], "elements": "Si Si Si Si O Si O O O O O O O O Si O Si O O O O Si Si O Si O Si Si O Si O Si O O Si O O Si Si O Si O O O Si O Si O O O O O O O O Si O O O Si O O O O O O Si O O O Si O O O O Hf Hf Hf O O Hf O Hf O Hf O O Hf O O Hf Hf O O Hf Hf O O Hf Hf O O O O Hf O O Hf O Hf O O Hf O O O O O O O Hf O O O O Hf Hf O O O O O Hf Hf O O O O O O O O Hf Hf B O O O O O O Hg O O B O B B Hg B B O O", "tags": "1011010101001010100110011001000000101001000111001101111100101101010111101222222221111221111221211111112211122121212122121112112122111222121222221111111111111111111", "positions_angstrom": [[5.192, 10.105, 11.755], [0.029, 0.477, 6.362], [5.156, 5.115, 14.226], [1.464, 2.848, 9.492], [0.359, 4.674, 5.722], [9.638, 2.609, 11.126], [9.82, 3.483, 7.745], [6.776, 4.982, 14.675], [0.684, 6.24, 7.932], [6.497, 0.407, 11.276], [0.181, 1.954, 5.71], [3.672, 9.9, 8.014], [0.21, 6.929, 10.361], [10.15, 7.222, 5.733], [4.318, 3.923, 9.675], [7.643, 7.976, 5.811], [10.466, 5.758, 9.27], [6.54, 6.491, 7.609], [8.519, 3.264, 5.442], [4.124, 10.042, 10.547], [8.877, 1.377, 11.84], [5.299, 6.483, 8.621], [2.772, 0.63, 7.412], [4.634, 3.699, 13.696], [8.071, 0.076, 11.369], [7.267, 3.893, 7.664], [9.726, 9.904, 8.883], [3.631, 3.243, 12.491], [4.418, 3.445, 8.113], [9.18, 8.419, 6.238], [9.658, 9.838, 5.562], [4.358, 3.107, 6.543], [4.987, 6.878, 5.531], [2.139, 1.494, 8.64], [0.906, 4.225, 13.169], [1.559, 10.446, 6.57], [5.649, 8.531, 12.062], [0.732, 6.16, 6.302], [6.57, 6.749, 6.021], [5.163, 7.99, 9.227], [3.713, 6.039, 6.193], [9.44, 8.628, 7.857], [3.912, 6.239, 7.797], [4.606, 3.251, 11.128], [3.87, 8.993, 9.351], [5.198, 6.14, 12.943], [8.556, 4.02, 8.619], [9.779, 0.637, 7.806], [4.622, 0.115, 13.126], [4.342, 5.799, 15.402], [2.232, 6.563, 5.8], [0.454, 1.963, 10.392], [5.245, 5.294, 9.723], [8.297, 9.314, 12.378], [8.536, 3.193, 10.024], [1.195, 8.24, 10.517], [7.074, 5.351, 5.371], [8.817, 5.601, 8.942], [10.159, 3.617, 12.264], [9.993, 3.36, 6.133], [0.477, 4.284, 9.671], [3.007, 1.815, 12.766], [3.708, 4.437, 5.845], [0.495, 9.517, 9.78], [3.584, 1.677, 6.454], [2.343, 4.283, 12.374], [7.146, 3.866, 6.039], [2.711, 3.82, 9.722], [2.596, 8.058, 9.711], [8.471, 10.129, 9.856], [4.958, 7.709, 13.326], [5.812, 2.971, 5.809], [5.724, 9.018, 17.326], [0.661, 6.434, 23.507], [7.664, 6.433, 23.5], [4.164, -0.186, 22.029], [5.913, 2.479, 23.13], [7.663, -0.184, 22.031], [5.913, 3.95, 21.737], [9.415, 6.478, 21.544], [9.412, 2.479, 23.136], [9.535, 8.499, 18.84], [7.502, 9.21, 18.336], [8.87, 0.309, 17.565], [4.66, 7.306, 16.749], [5.914, 6.477, 21.544], [9.414, 3.95, 21.746], [7.899, 9.083, 14.444], [9.079, 4.878, 14.783], [4.177, 5.039, 20.01], [8.009, 6.378, 16.174], [7.664, 5.064, 22.027], [7.659, 3.627, 23.557], [0.672, 5.712, 19.718], [0.664, 5.066, 22.032], [4.783, 0.124, 16.29], [7.3, 7.494, 19.307], [6.354, 6.124, 17.223], [7.929, 1.179, 15.98], [2.603, 1.111, 19.391], [8.874, 7.104, 14.172], [3.388, 8.054, 13.318], [2.41, 1.23, 21.547], [2.412, 9.202, 21.746], [0.106, 10.049, 18.104], [0.986, -0.14, 19.859], [4.398, 7.022, 18.704], [0.661, -0.183, 22.033], [5.915, 1.227, 21.547], [6.044, 5.805, 19.277], [2.409, 6.481, 21.549], [3.54, 1.008, 15.004], [4.163, 5.065, 22.028], [1.289, 1.274, 17.775], [4.165, 6.431, 23.502], [9.234, 5.871, 17.509], [9.412, 9.201, 21.741], [4.164, 3.624, 23.555], [4.196, 0.021, 19.963], [5.914, 9.199, 21.74], [5.601, 1.452, 19.252], [7.144, 0.065, 19.733], [7.831, 5.115, 19.922], [0.662, 1.184, 23.507], [1.107, 3.522, 14.558], [9.28, 6.535, 19.397], [2.413, 2.478, 23.133], [6.576, 0.04, 15.068], [7.662, 8.875, 23.557], [0.66, 8.876, 23.558], [1.081, 9.007, 16.767], [6.396, 1.196, 17.331], [2.562, 5.956, 18.999], [2.412, 7.729, 23.134], [4.164, 8.874, 23.556], [0.663, 3.627, 23.56], [2.269, 10.186, 13.413], [7.663, 1.184, 23.506], [3.414, 8.924, 16.217], [4.162, 1.182, 23.502], [2.413, 3.951, 21.744], [9.412, 1.23, 21.55], [5.913, 7.727, 23.13], [9.412, 7.728, 23.13], [7.886, 4.147, 14.703], [7.872, 2.863, 14.947], [2.418, 7.066, 17.211], [5.544, 3.67, 18.691], [5.854, 8.003, 14.655], [8.105, 8.328, 16.354], [3.066, 4.245, 18.19], [1.507, 2.269, 16.032], [3.982, 1.057, 17.826], [3.845, 2.638, 19.858], [2.375, 8.94, 12.966], [9.105, 0.003, 14.873], [3.332, 0.673, 13.616], [2.242, 8.354, 16.712], [7.686, 7.331, 11.21], [4.15, 3.803, 19.087], [9.625, 5.972, 14.029], [1.424, 8.454, 12.074], [0.29, 5.772, 13.392]]}, "run_times": ["melt and quench of 2 cells with the learned potential PET-MAD, 64 runs (163 atoms): 2,008 to 6,392 s each on 4 vCPUs (AMD EPYC, Intel Xeon).", "r²SCAN relaxation, 120 runs (163 atoms): 135 to 1,587 s each on 16 vCPUs (AMD EPYC, Intel Xeon).", "HSE06 single point, 3 runs (163 atoms): 745 to 1,022 s each on 16 vCPUs (Intel Xeon)."]}